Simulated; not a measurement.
{"formula": "RhPdSn", "space_group": "P6_3/mmc", "property": "Mössbauer parameters", "of": {"nucleus": "119Sn"}, "method": {"name": "r²SCAN", "program": "dft", "known_error": "In our tests its isomer shifts missed 27 measured ones by 0.12 mm/s on average, and its splittings were typically a quarter off, and too large for tin(II)."}, "notes": ["The parameters are for atoms at rest. Velocities are for the γ ray of 23.87 keV. The splitting has the sign of eQVzz, for the excited level's tabulated quadrupole moment Q of −132 mb (Stone, IAEA, INDC(NDS)-0833, 2021).", "The isomer shift is against CaSnO₃ or SnO₂, from the density at the nucleus by a straight line that is fitted to the measured shifts of 27 sites. How well it ranks similar crystals hasn't been tested.", "Spin–orbit coupling is left out, which can move the gradients at and beside Sn. In our tests it moved some heavy elements' by next to nothing, and Bi's in Bi₂Se₃ by over half."], "caution": "The crystal's structure or ground state is in some doubt; see the notes after the results.", "values": {"sites": {"Sn": {"isomer_shift_mm_per_s": 1.51, "quadrupole_splitting_mm_per_s": -1.1, "Vzz_1e21_V_per_m2": 13.3, "asymmetry": 0, "Vzz_axis": "along c (towards a neighbouring Rh)"}}}, "structure": {"cell": {"a": 4.488, "c": 5.591}, "sites": [["Rh", "2c", "1/3", "2/3", 0.25], ["Pd", "2a", 0, 0, 0], ["Sn", "2d", "1/3", "2/3", 0.75]], "relaxed_in": "r²SCAN", "starting_structure": "a calculated one from the Alexandria database"}, "ground_state": {"method": "r²SCAN", "program": "dft", "energy_above_hull_meV_per_atom": 19, "magnetic_order": "none"}, "notes_on_the_results": {"notes": ["By Löwdin's projections, Sn's valence shell holds 1.33 s and 2.61 p electrons, of which the p orbital along the axis of Vzz holds 0.79 electrons, and the two across it 0.91 each on average. These counts move charge from anions to cations, so they compare only between sites with like neighbours, and to about 0.03 electron. In our tests an imbalance of under 0.2 electron followed the gradient poorly. In a few test crystals an s electron was worth about +3.6 mm/s of shift, and a p electron −0.4.", "The remaining notes are on the crystal's structure and ground state.", "The crystal lies 19 meV per atom above another structure of this formula, one from OQMD in space group Pnma."]}, "run_times": {"this_property": ["r²SCAN single point with electric field gradients, 2 runs (6 atoms): 19 s (2,352 k-points) and 25 s (4,860 k-points) on 4 vCPUs (AMD EPYC).", "r²SCAN single point (6 atoms, 1,089 k-points): 14 s on 4 vCPUs (AMD EPYC).", "Together these used 3.9 vCPU-minutes."]}}